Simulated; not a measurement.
{"formula": "Sc5SnTe5", "space_group": "C2/m", "property": "Bader charges", "method": {"name": "r²SCAN+rVV10, with Bader's analysis of the density", "program": "our DFT code", "known_error": "In our tests on over 100 crystals, our DFT code's and VASP's mean charges of an element differed by 0.01 e in the median, and by about 0.3 e at most, in perchlorates, where our DFT code's match a calculation with all the electrons."}, "notes": ["Sites are numbered by element in the order of the structure's list, and are given only where an element's atoms differ by 0.05 e or more.", "A Bader charge is not an oxidation state: in a salt it's usually smaller, and in an alloy it also counts how the atoms share the space.", "Our own script averages the atoms' charges, and gives any maximum of the density on a bond between two like atoms of a non-metal or metalloid to those atoms.", "Electrons between the atoms, as in an electride, count as an atom's unless the density has a maximum there.", "The values leave out spin–orbit coupling."], "structure": {"cell": {"a": 13.05, "b": 5.854, "c": 8.233, "beta": 108.4}, "sites": [["Sc", "2a", 0, 0, 0], ["Sc", "4i", 0.3379, 0, 0.1683], ["Sc", "4i", 0.3378, 0, 0.6699], ["Sn", "2b", 0, 0.5, 0], ["Te", "2d", 0, 0.5, 0.5], ["Te", "4i", 0.1671, 0, 0.3358], ["Te", "4i", 0.1671, 0, 0.8317]], "relaxed_in": "r²SCAN+rVV10", "starting_structure": "a calculated one from the Alexandria database"}, "values": {"mean_charges_e": {"Sc": 1.6, "Sn": -1.73, "Te": -1.25}, "charges_of_unlike_sites_e": {"Te1": -1.19, "Te2": -1.26, "Te3": -1.27}, "mean_basin_volumes_Å3": {"Sc": 12.2, "Sn": 38.0, "Te": 39.9}}, "ground_state": {"method": "r²SCAN+rVV10", "program": "our DFT code", "energy_above_hull_meV_per_atom": 19, "magnetic_order": "none"}, "run_times": {"this_property": ["Our DFT code, r²SCAN+rVV10 single point with Bader charges (11 atoms, 288 k-points): 22 s on 16 vCPUs (AMD EPYC)."]}}